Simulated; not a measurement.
{"formula": "Tm(HCO2)3", "space_group": "R3m", "property": "Pockels effect", "method": {"name": "r²SCAN perturbation theory for χ⁽²⁾, the Raman tensors, the Born charges and the vibrations at Γ, in a clamped cell at 0 K and at low optical frequency", "program": "Our DFT code, with our own scripts for combining those by Veithen, Gonze and Ghosez's formula", "known_error": "In our tests on ten bulk crystals with gaps over 1.5 eV in r²SCAN, a main entry was typically 16% from the measured one and 0.6 to 1.3 times it, but three or four times off against films of AlN and GaN, and other entries were rougher."}, "notes": ["r is in Voigt's notation, with x along a and z along c. Symmetry gives the entries that aren't listed, and all change sign in the inverted crystal.", "Each largest value is over all polarisations of the light and directions of the field. The field's sense, which isn't given, is the one that makes r positive, and its parts' signs follow that.", "A field E changes the refractive index n by −n³rE/2.", "The tests that give the known error had no compound of Tm.", "The remaining notes are on the crystal's structure and ground state.", "Tm is calculated as trivalent, with its 4f electrons held in the core, so their moment and levels are left out. Its PAW file is pslibrary's, regenerated with an added f projector that was set by agreement with VASP.", "Tm's empty 4f level may really lie below the conduction band, and narrow the gap.", "The gap in r²SCAN is usually too narrow, unless a real 4f level lies inside it."], "caution": "Some of these results are doubtful; see the notes after them.", "values": {"largest_r_pm_per_V": 2.72, "largest_n3r_pm_per_V": 14.0, "largest_n3r_over_the_permittivity_along_the_field_pm_per_V": 1.83, "of_the_largest_r": {"light_polarised": "at θ = 68° from z and φ = −30° from x", "field": "at θ = 81° from z and φ = −30° from x", "electrons_part_pm_per_V": 0.6, "ions_part_pm_per_V": 2.12, "clamped_permittivity_along_the_field": 7.68, "vibrations_that_give_most": [{"frequency_cm-1": 233, "part_pm_per_V": 0.95, "kinetic_energy": "57% on O and 24% on C"}, {"frequency_cm-1": 217, "part_pm_per_V": 0.84, "kinetic_energy": "69% on O and 21% on C"}]}, "r_pm_per_V": {"r22": -2.19, "r51": -1.16, "r33": 1.12, "r13": -0.64}, "electrons_parts_pm_per_V": {"r22": -0.84, "r51": 0.14, "r33": 0.26, "r13": 0.14}, "ions_parts_pm_per_V": {"r22": -1.36, "r51": -1.3, "r33": 0.86, "r13": -0.78}, "refractive_indices_for_light_polarised": {"across c": 1.73, "along c": 1.717}}, "structure": {"cell": {"a": 10.248, "c": 3.908}, "sites": [["Tm", "3a", 0, 0, 0], ["H", "9b", 0.1613, 0.8387, 0.4809], ["C", "9b", 0.1794, 0.8206, 0.2134], ["O", "9b", 0.1302, 0.8698, 0.9833], ["O", "9b", 0.2497, 0.7503, 0.159]], "relaxed_in": "r²SCAN", "starting_structure": "a calculated one from the Materials Project"}, "ground_state": {"method": "r²SCAN", "program": "our DFT code", "energy_above_hull_meV_per_atom": 132, "magnetic_order_without_4f_moments": "none"}, "notes_on_the_results": {"notes": ["The electrons' response keeps r²SCAN's own gap, which is about 4.5 eV on its k-mesh, though a mesh can miss the band edges. The cell is clamped, as above its acoustic resonances, so the part that a piezoelectric strain adds is left out.", "The product n³r is largest for about the same light and field as r.", "The ratio of n³r to the clamped permittivity along the field is largest for about the same light and field as r.", "The k-points, the basis and the real-space grids leave an error of up to about 8% of the largest entry of χ⁽²⁾ or of the Raman tensors. That is the program's own bound, whose part from the k-points was 2 to 25 times the true error in our tests."]}, "run_times": {"this_property": ["Our DFT code, r²SCAN DFPT Raman tensors and χ⁽²⁾ with their ground state (13 atoms, 4×4×4 k-mesh, 4×4×4 k-mesh for the field's response in a reduced basis): 2.8 min on 16 vCPUs (Intel Xeon).", "Our DFT code, r²SCAN DFPT Γ-point phonons, permittivity and Born charges with their ground state (13 atoms, 112 k-points): 3.7 min on 16 vCPUs (Intel Xeon).", "Together these used 1.7 vCPU-hours."]}}